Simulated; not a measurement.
{"formula": "Li3AlSb2", "space_group": "Ibam", "property": "Bader charges", "method": {"name": "r²SCAN, with Bader's analysis of the density", "program": "our DFT code", "known_error": "In our tests on over 100 crystals, our DFT code's and VASP's mean charges of an element differed by 0.01 e in the median, and by about 0.3 e at most, in perchlorates, where our DFT code's match a calculation with all the electrons."}, "notes": ["A Bader charge is not an oxidation state: in a salt it's usually smaller, and in an alloy it also counts how the atoms share the space.", "Our own script averages the atoms' charges, and gives any maximum of the density on a bond between two like atoms of a non-metal or metalloid to those atoms.", "The values leave out spin–orbit coupling.", "The remaining notes are on the crystal's structure and ground state.", "With spin–orbit coupling a gap in r²SCAN is usually too narrow, so it needn't be nearer the real one than the gap without."], "caution": "The crystal's structure or ground state is in some doubt; see the notes after the results.", "values": {"mean_charges_e": {"Li": 0.88, "Al": 1.63, "Sb": -2.13}, "mean_basin_volumes_Å3": {"Li": 4.2, "Al": 10.5, "Sb": 54.4}}, "structure": {"cell": {"a": 5.871, "b": 13.9, "c": 6.467}, "sites": [["Li", "4a", 0, 0, 0.25], ["Li", "8j", 0.2392, 0.1755, 0], ["Al", "4b", 0.5, 0, 0.25], ["Sb", "8j", 0.2355, 0.3794, 0]], "relaxed_in": "r²SCAN", "starting_structure": "a calculated one, made by putting other elements into a structure from the Materials Project or the Crystallography Open Database and relaxing it with the learned potential PET-OMat"}, "ground_state": {"method": "r²SCAN", "program": "our DFT code", "energy_above_hull_meV_per_atom": 36, "magnetic_order": "none"}, "notes_on_the_results": {"notes": ["The remaining notes are on the crystal's structure and ground state.", "The crystal lies 36 meV per atom above another structure of this formula, one from our own calculations in space group I-42d.", "In r²SCAN, a gap as narrow as this crystal's is often half the real one, or less."]}, "run_times": {"this_property": ["Our DFT code, r²SCAN single point with Bader charges (12 atoms, 147 k-points): 20 s on 4 vCPUs (Intel Xeon)."]}}